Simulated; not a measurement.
{"formula": "EuAl2Br8", "space_group": "P2/c", "property": "magnetic ordering temperature, exchange couplings and magnons", "method": {"name": "r²SCAN+U (U = 5.4 eV on Eu) linear response, with a classical Monte Carlo", "program": "The DFT code and UppASD 6.0.2", "known_error": "In our tests its ordering temperature was within a fifth of the measured one for two antiferromagnetic insulators of Eu, but up to nearly twice it for two ferromagnetic ones and for MnF₂, and 14 to 41% too low for 9 of 12 insulators of 3d elements."}, "notes": ["These values belong to the calculated collinear order, which may well not be the real one, and another order would have others.", "The spins are turned slightly, with all the electrons free to relax, and the energy is mapped on E = −Σ J e·e over pairs of unit vectors, so a positive J favours parallel spins.", "The response is on a k-mesh of 32 points, with 232 empty bands and a smearing of 0.05 eV.", "The remaining notes are on the crystal's structure and ground state.", "r²SCAN can make the volume of a compound of divalent Eu 5% too small.", "r²SCAN puts europium's filled 4f states too high, so the real gap may be much wider than r²SCAN's.", "r²SCAN+rVV10 can choose the wrong magnetic order, or give one to a crystal that really has none."], "caution": "Some of these results are doubtful; see the notes after them.", "values": {"curie_temperature_K": null}, "structure": {"cell": {"a": 7.584, "b": 7.328, "c": 13.067, "beta": 99.01}, "sites": [["Eu", "2e", 0, 0.1363, 0.25], ["Al", "4g", 0.186, 0.2706, 0.9356], ["Br", "4g", 0.1091, 0.1887, 0.6111], ["Br", "4g", 0.2458, 0.4479, 0.3697], ["Br", "4g", 0.266, 0.2969, 0.1133], ["Br", "4g", 0.3509, 0.0452, 0.8698]], "relaxed_in": "r²SCAN+rVV10", "starting_structure": "a guess, made by putting other elements into another crystal's structure, and relaxing or resizing it with learned potentials"}, "ground_state": {"method": "r²SCAN+rVV10", "program": "dft", "energy_above_hull_meV_per_atom": 0, "magnetic_order": "ferromagnetic", "kind_of_order_is_decided_in_this_method": false}, "notes_on_the_results": {"notes": ["In this calculation it is an insulator. Its spins are Eu 6.97 μB, with what they induce around them.", "No coupling reaches 0.01 meV, so its spins are as good as free, and there are no values.", "In our tests this response put near neighbours' couplings up to about 4 meV too far in favour of the order that it started from. With couplings as weak as these, that can decide whether the order is stable, and raise its temperature and its magnons' energies and speeds.", "The remaining notes are on the crystal's structure and ground state.", "The magnetic order is undecided, since the lowest states are too close to rank with confidence.", "The gap depends on the order: in r²SCAN+rVV10 and on the same k-points, another state, with opposed spins and no net moment, has a gap that is 0.07 eV wider."]}, "run_times": {"this_property": ["r²SCAN+U single point (22 atoms, 24 k-points, spin-polarised, light settings): 5 s on 16 vCPUs (AMD EPYC).", "r²SCAN+U single point with exchange couplings (22 atoms, 32 k-points, spin-polarised): 4.1 min on 32 vCPUs (Intel Xeon).", "Together these used 2.2 vCPU-hours."]}}